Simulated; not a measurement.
{"step": "Ru(CH2CHCHCH2)(CO)3* + O* → Ru(CH2CHCHCH)(CO)3* + OH*", "covered_by": "O*, 16 in the cell, or 10.1 a nm²", "face": "Ru(0001)", "about": "Part of a network of reactions for the thermal atomic layer deposition of Ru on itself. The slab was cut from the crystal at rev-vdW-DF2's lattice (a = 2.711, c = 4.276 Å), and is 6.4 Å thick, with its lowest 50% of atoms held. In rev-vdW-DF2's tests of this slab with Cl, CO and an adatom, a finer k-mesh than the energies' moved an energy of adsorption by up to 0.01 eV (0.5%), a wider cell (where the site was the same) by 0.01 eV (0.6%), and more held layers by 0.07 eV (3.3%), where the percentages are of those energies' mean size.", "method": "Plane-wave PAW DFT in our DFT code. rev-vdW-DF2 made the structures and vibrations, from starts that learned potentials proposed, and r²SCAN+rVV10, optB88-vdW and RPBE are single points on those structures. optB88-vdW is close kin to rev-vdW-DF2, so their agreement shows little. RPBE has no dispersion, so it binds large fragments too weakly, to the slab and to each other. A star marks what is adsorbed. Energies are electronic, with no zero-point energy unless they say so. PET-MAD ran with D3 dispersion. The slab is Ru100, with its lowest 50 atoms held, in a cell of 1.59 nm² by 27.5 Å, with a dipole correction. Its k-mesh is 2×2 shifted for structures and 3×3 shifted for energies, which are extrapolated from a Gaussian smearing of 0.2 eV. Each energy had a search for lower electronic states. rev-vdW-DF2's also tested for a magnet, and the other methods have spin only where it found one. In a bond or a structure the slab's atoms are marked (s) and the layer's (l), and z is from the slab's highest atom under the layer alone. Atoms count as bonded within 1.22 times the sum of their covalent radii plus 0.1 Å, and hollows of different stacking aren't told apart. Wavenumbers are with the slab held still, so by the reduced mass the stretch of a bond to one of its atoms is too low, by up to about half where that atom is much the lighter. The layer is held still too, so the stretch of a heavy atom's bond to one of its light atoms can be several times too low. The layer's copies are spectators, and whatever the equation names is added to them. Every structure has that same count, which stay whole on the slab but are arranged anew, and its energy is taken against the layer alone, as its own search arranged it, which needn't be the lowest way. What is added can squeeze the spectators into the rest of a small cell, which can cost more than on a wide face at this coverage. Only a metal atom that is added, bare or in a complex, may bond to spectators, and not if one of its ligands is their like. Any other bond to one counts as another species, and so as another step. Whether such a layer would form, or last at a process's temperature, isn't tested here. Each reactant and product is at its lowest found, in a cell of its own with the whole layer. But Ru(CH2CHCHCH2)(CO)3* was sought by landing the free molecule, so a lower form may lie behind a barrier. A path may pass through such a form, and the values still count from the given one.", "the_layer_alone_in_rev-vdW-DF2": {"copies_by_their_bonds": {"O to 3 Ru": 16}}, "search": "The learned potential PET-MAD began 18 scans and 40 guesses with the bonds half made, tried tops in 112 further arrangements of the spectators, and refined the lowest. DFT tried 3 of its lowest paths, and a lower one may exist. Moves between sites, of the spectators too, are taken to be faster than the step.", "known_errors": ["Against 15 barriers of small molecules on Ru, Rh, Ir and NiAl, derived from measurements (three are those of functionals that match molecular beams, one of them RPBE), the mean absolute error was 0.41 eV (46% of the mean size) in rev-vdW-DF2, 0.50 (55%) in r²SCAN+rVV10, 0.35 (39%) in optB88-vdW and 0.16 (18%) in RPBE. On average rev-vdW-DF2 put the 7 from the gas 0.56 eV (77%) too low, the 5 splittings on the surface 0.29 eV (31%) too low and the 3 recombinations 0.28 eV (22%) too high. In rev-vdW-DF2, 29 differences between them of over 0.2 eV (0.87 on average) were 58% off, and 86% had the right sign. So rev-vdW-DF2 missed our pass mark (0.2 eV and 25%, with differences under 50% off and 85% right in sign). RPBE met it. Trends between faces are barely tested. No measured case had a halogen, a precursor or a large ligand, or was on Mo or a silicide.", "In all 26 whole reactions that were checked against tabulated enthalpies (of metal halides, carbonyls and RuO₄), all four methods put the way from the gaseous precursor to the film too far uphill, by a mean 1.6 to 1.9 eV a molecule (47% to 57% of the mean size). Their spread doesn't show this error, and how it's shared among the steps is unknown.", "That check is of clean faces. Among spectators only two values were checked, water's binding among O on Ru and CO's barrier to burning among O on Rh (with 0.44 of a layer, against the measured 0.5), and the mean absolute error was 0.18 eV (20% of the mean size) in rev-vdW-DF2, 0.33 (37%) in r²SCAN+rVV10, 0.18 (21%) in optB88-vdW and 0.27 (30%) in RPBE. These are too few for a pass.", "A lower arrangement may exist. A fragment that is no step's reactant has seldom had such a start.", "Of 161 random states and tops on covered faces, a search twice as long from another seed found one lower by over 0.1 eV for 29 (18%), by 1.12 eV at most, and only a higher one for 25. It found one for 1 of the 2 that had none.", "In 14 random cases with no spin in the narrower cells, VASP's r²SCAN+rVV10 gave the saddles' heights over their two ends within 0.008 eV of this program's on average (1.0% of their mean size), and 0.04 eV at worst."], "outcome": "The top is a saddle that was converged on DFT's forces, with a negative curvature along its mode. DFT relaxations from its two sides gave the structures before and after it. Those could stop at 0.05 eV/Å, so either may be a shelf and no true minimum.", "top_above_the_reactants_eV": {"covered": {"rev-vdW-DF2": 1.72, "r²SCAN+rVV10": 2.05, "optB88-vdW": 1.53, "RPBE": 0.62, "range": "1.43 eV, 97% of their mean size (0.52 eV without RPBE)"}, "clean": {"r²SCAN+rVV10": 2.83, "optB88-vdW": 2.47, "RPBE": 2.33}}, "rise_of_the_top_from_the_clean_face_eV": {"r²SCAN+rVV10": 2.71, "optB88-vdW": 2.4, "RPBE": 2.05, "signs": "agree"}, "rates": {"about": "By transition-state theory, at kT/h over the highest in free energy of the top and the two sides, with no tunnelling, diffusion or count of equivalent paths. Where two fragments meet, a constant is per site, and is to be multiplied by both coverages. The adsorbate's atoms vibrate harmonically on a rigid slab, with imaginary modes and those under 50 cm⁻¹ raised to that, which understates the entropy of what is loosely bound. They leave out the layer's own vibrations and the entropy of its arrangements. The products apart have no energy here, so no rise to them is counted.", "°C": [200, 300, 400], "forward": {"rev-vdW-DF2_zero_point_change_to_the_top_eV": -0.2, "rev-vdW-DF2_prefactor_over_the_top_at_300_°C_per_s": "3.2e+15", "log10_rate_constant_per_s": {"rev-vdW-DF2": [-0.9, 2.1, 4.2], "r²SCAN+rVV10": [-4.4, -0.8, 1.8], "optB88-vdW": [1.2, 3.8, 5.7], "RPBE": [10.9, 11.8, 12.5], "range": [15.3, 12.6, 10.7], "range_without_RPBE": [5.6, 4.6, 3.9]}}}, "in_rev-vdW-DF2": {"apart": {"Ru(CH2CHCHCH2)(CO)3*": "Ru to 3 Ru; C to 1 Ru (×3); C to 3 Ru", "O*": "O to 3 Ru"}, "along_the_path": {"before": {"eV_against_the_top_on_the_structures_mesh": -1.43, "parting_C9–H10_Å": 1.09, "forming_H10–O18_Å": 2.32, "bonded": "Ru to 3 Ru; C to 1 Ru; O to 3 Ru"}, "top": {"eV_against_the_top_on_the_structures_mesh": 0.0, "parting_C9–H10_Å": 1.36, "forming_H10–O18_Å": 1.3, "bonded": "Ru to 3 Ru; C to 1 Ru; O to 3 Ru"}, "after": {"eV_against_the_top_on_the_structures_mesh": -0.29, "parting_C9–H10_Å": 2.0, "forming_H10–O18_Å": 1.02, "bonded": "Ru to 3 Ru; C to 1 Ru; O to 3 Ru"}}, "at_the_top": {"bonds_to_the_slab_Å": {"Ru1–Ru(s)": [2.71, 2.76, 2.78], "C16–Ru(s)": [1.95], "O18–Ru(s)": [2.04, 2.04, 2.1]}, "own_bonds_Å": {"C2–C5": 1.35, "C5–C7": 1.44, "Ru1–C9": 2.11, "C7–C9": 1.38, "C9–H10": 1.36, "Ru1–C12": 1.87, "C12–O13": 1.15, "Ru1–C14": 1.88, "C14–O15": 1.15, "Ru1–C16": 2.33, "C16–O17": 1.17}, "bader_charge_e": -0.34, "bader_charges_e": {"Ru1": 0.67, "C2": -0.02, "C5": 0.01, "C7": 0.0, "C9": -0.28, "C12": 0.96, "O13": -1.08, "C14": 0.97, "O15": -1.08, "C16": 0.78, "O17": -1.07, "O18": -0.89}, "work_function_eV": {"the_layer_alone": 6.42, "with_it": 5.4}, "wavenumbers_cm-1": "1010i 29 42 43 51 65 78 93 99 117 143 145 175 184 190 256 279 292 385 398 412 421 430 441 450 490 507 530 566 588 616 679 814 859 937 942 961 1002 1123 1169 1234 1274 1290 1393 1490 1600 1861 1977 2018 2995 3033 3056 3067 3152", "to_the_nearest_spectators_Å": ["O18–O(l) 2.71", "O18–O(l) 2.74", "O18–O(l) 2.82"], "structure_Å": "Ru1 0.00 0.00 2.27; C2 1.29 -4.03 5.96; H3 2.01 -4.64 6.50; H4 0.24 -4.16 6.21; C5 1.68 -3.15 5.01; H6 2.74 -3.04 4.76; C7 0.74 -2.34 4.29; H8 -0.32 -2.47 4.56; C9 1.09 -1.52 3.24; H10 0.56 -2.40 2.36; H11 2.17 -1.45 3.05; C12 -1.57 -0.66 3.05; O13 -2.49 -1.03 3.63; C14 0.07 1.17 3.73; O15 0.09 1.88 4.64; C16 2.09 0.97 1.92; O17 2.81 1.25 2.80; O18 0.17 -3.02 1.28; Ru(s) 1.50 0.76 0.07; Ru(s) 0.14 -1.50 -0.08; Ru(s) -1.14 0.73 -0.08; Ru(s) -1.16 -3.92 -0.06; Ru(s) 1.49 -3.89 0.00; O(l) -2.53 -3.14 1.15; O(l) 2.91 -3.08 1.17; O(l) 1.49 -5.51 1.20"}}, "notes": ["Some of the clean face's values are from a cell of another width.", "The two faces' tops are bound in unlike ways, so their difference includes a change of path."], "notes_on_the_results": {"doubts": ["Ru(CH2CHCHCH2)(CO)3* has a ligand that touches its Ru only by another atom than the usual C, which is 2.54 Å away.", "Ru(CH2CHCHCH2)(CO)3* on the clean face has a ligand that touches its Ru only by another atom than the usual C, which is 2.66 Å away."]}, "run_times": ["a search for a fragment's layers with the learned potential PET-MAD (137 atoms): 3,325 s on 16 vCPUs (AMD EPYC).", "anneals by molecular dynamics, and relaxations with a learned potential, and not DFT (116 atoms): 103 s on one shared H100.", "relaxations with a learned potential, and not DFT (116 atoms): 1 s on one shared H100.", "rev-vdW-DF2 relaxation of a slab in our DFT code, 4 runs (116 atoms): 72 to 121 s each on 16 vCPUs (AMD EPYC).", "rev-vdW-DF2 single point on a slab in our DFT code, with a search for lower electronic states, 3 runs (116 atoms): 77 to 1,006 s each on 16 vCPUs (AMD EPYC).", "a search for a fragment's poses with the learned potential PET-MAD (117 atoms): 2,322 s on 16 vCPUs (AMD EPYC).", "a search for a step's saddles with the learned potential PET-MAD, 2 runs (118 to 134 atoms): 2,617 to 5,116 s each on 16 vCPUs (AMD EPYC).", "a search for a fragment's poses among spectators with the learned potential PET-MAD (133 atoms): 1,277 s on 16 vCPUs (AMD EPYC).", "rev-vdW-DF2 search for a saddle and its ends in our DFT code, with the learned potential PET-MAD choosing the steps (134 atoms): 2,579 s on 16 vCPUs (AMD EPYC).", "r²SCAN+rVV10 single point on a slab in our DFT code, with a search for lower electronic states, 2 runs (116 to 134 atoms): 508 to 572 s each on 16 vCPUs (AMD EPYC).", "optB88-vdW single point on a slab in our DFT code, with a search for lower electronic states, 2 runs (116 to 134 atoms): 109 to 223 s each on 16 vCPUs (AMD EPYC, Intel Xeon).", "RPBE single point on a slab in our DFT code, with a search for lower electronic states, 2 runs (116 to 134 atoms): 77 to 481 s each on 16 vCPUs (AMD EPYC, Intel Xeon).", "a run of our DFT code that needed more memory (134 atoms): 1,096 s on 16 vCPUs (Intel Xeon).", "rev-vdW-DF2 single point on a slab in our DFT code, with a search for lower electronic states (134 atoms): 465 s on 32 vCPUs (AMD EPYC).", "rev-vdW-DF2 force constants of an adsorbate by finite differences in our DFT code, 3 runs (134 atoms): 1,397 to 2,456 s each on 16 vCPUs (AMD EPYC, Intel Xeon)."]}